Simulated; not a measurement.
{"formula": "Au5Zn8", "space_group": "I-43m", "property": "surface energy and work function", "of": {"face": "(1 0 0)", "terminations": ["half a plane of Au2Zn4, with Au at 0.35 Å beneath it as cut", "half a plane of Au2Zn4, with Au2Zn4 at 1.20 Å beneath it as cut"]}, "method": {"name": "r²SCAN on a slab", "program": "dft", "known_error": "In our r²SCAN tests, work functions were 0.2 eV too low on average and up to 0.7 (37 faces of 16 crystals), and five elements' mean surface energies within 21% of measurement; compounds' are untested."}, "notes": ["The surface stress is rough: in our test on one face of a metal, it went from 0.8 to 1.9 N/m with the mesh and the thickness.", "The cut leaves half of one plane on each side, and a face that ends in a whole plane can have very different values.", "The cut breaks 34.7 Au–Zn (2.61 to 3.29 Å), 16.2 Zn–Zn (2.74 to 2.86 Å) and 5.8 Au–Au (2.91 Å) bonds per nm², for the two new faces together.", "The slab's two sides differ, so its energy and stress are their means, and any pair of numbers is in the order of the terminations.", "The slab is bare and stoichiometric. A learned potential (PET-OMat) chose its cut and starting positions, from which r²SCAN relaxed it, with its middle held. A reconstruction may have been missed, and no other thickness was tried.", "The values leave out spin–orbit coupling."], "caution": "Some of these results are doubtful; see the notes after them.", "structure": {"cell": {"a": 9.304}, "sites": [["Au", "8c", 0.1894, 0.1894, 0.1894], ["Au", "12e", 0.3517, 0, 0], ["Zn", "8c", 0.3936, 0.3936, 0.3936], ["Zn", "24g", 0.1836, 0.1836, 0.4735]], "relaxed_in": "r²SCAN", "starting_structure": "a measured one from the Crystallography Open Database", "slab": {"atoms": 78, "thickness_A": 14.0, "surface_cell": {"a": 9.3, "b": 9.3, "gamma": 90.0}}}, "values": {"mean_surface_energy_J_per_m2": 0.93, "work_function_eV": [4.4, 4.44], "mean_tensile_surface_stress_averaged_over_directions_N_per_m": 1.5, "outer_atoms_move_out_from_slab_middle_A": [{"Au": -0.54, "Zn": -0.66}, {"Au": -0.26, "Zn": -0.7}]}, "ground_state": {"method": "r²SCAN", "program": "dft", "energy_above_hull_meV_per_atom": 26, "magnetic_order": "none"}, "notes_on_the_results": {"notes": ["Relaxing forms new Zn–Zn bonds of 2.53 Å in place of severed ones.", "It moves Zn atoms by up to 1.8 Å, so the values are of a face that has rearranged, and may no longer end as it was cut.", "Another cut of this face gives 1.0 J/m², as the mean of its two sides.", "Another cut of this face gives 0.96 J/m², as the mean of its two sides.", "Another cut of this face gives 1.02 J/m²."]}, "run_times": {"this_property": ["The learned potential PET-OMat, first guess at the structure, which DFT may not use (26 atoms): 12 s on 4 vCPUs (AMD EPYC).", "The learned potential PET-OMat, screening and relaxations of candidate slabs, 5 runs: from 2.3 min (at most 112 atoms, 1 face) to 9.1 min (at most 112 atoms, 5 faces) on 16 vCPUs, summing to 29 min.", "r²SCAN relaxation in a fixed cell, 8 runs (cell with vacuum): from 61 s (52 atoms, 25 k-points, 5 steps) to 4.0 min (78 atoms, 15 k-points, 10 steps) on 16 vCPUs (AMD EPYC), summing to 19 min.", "r²SCAN single point, 11 runs: from 72 s (52 atoms, 49 k-points, cell with vacuum) to 6.0 min (78 atoms, 36 k-points, cell with vacuum) on 16 vCPUs, summing to 34 min.", "Together these used 22 vCPU-hours.", "These runs were for 8 cuts of its faces together."]}}